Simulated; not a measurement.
{"formula": "Mg4PdAg5", "space_group": "C2/m", "property": "plasma frequency and Fermi velocity", "method": {"name": "r²SCAN", "program": "The DFT code and BoltzTraP2 26.3.1", "known_error": "In our tests on 28 metals, its plasma frequencies missed the measured ones by 13% in the median and were mostly too high, most of all in the magnets Fe and FeSn, at 1.7 and 2.6 times the measured."}, "notes": ["BoltzTraP2 interpolated the bands from 7326 irreducible k-points. The sums over the Fermi surface are at 300 K, without spin–orbit coupling. The plasma frequency is Drude's, unscreened. All electrons are taken to have one mean free path λ, which isn't calculated. Correlations that make electrons heavier are left out."], "values": {"plasma_frequency_eV": 7.47, "rms_fermi_velocity_1e5_m_per_s": 11.2, "resistivity_times_mean_free_path_1e-16_ohm_m2": 10.3, "lowest_plasma_frequency_eV": 7.01, "highest_plasma_frequency_eV": 8.0, "resistivity_times_mean_free_path_along_best_axis_1e-16_ohm_m2": 9.27, "resistivity_times_mean_free_path_along_worst_axis_1e-16_ohm_m2": 11.1}, "structure": {"cell": {"a": 14.188, "b": 4.518, "c": 5.699, "beta": 108.06}, "sites": [["Mg", "4i", 0.1932, 0, 0.2936], ["Mg", "4i", 0.4074, 0, 0.1089], ["Pd", "2a", 0, 0, 0], ["Ag", "2c", 0, 0, 0.5], ["Ag", "4i", 0.2021, 0, 0.8037], ["Ag", "4i", 0.3958, 0, 0.5992]], "relaxed_in": "r²SCAN", "starting_structure": "a calculated one from the Alexandria database"}, "ground_state": {"method": "r²SCAN", "program": "dft", "energy_above_hull_meV_per_atom": 32, "magnetic_order": "none"}, "notes_on_the_results": {"notes": ["The plasma frequency is 8.00 eV along b, 7.36 at 6° from a and 7.01 at 6° from the normal to the ab plane, with a root mean square of 7.47. On their own k-mesh, these sums have 0.30 states per eV and atom at the Fermi level.", "The resistivity times λ is 9.27 × 10⁻¹⁶ Ω m² along b, 10.7 at 4° from a and 11.1 at 4° from the normal to the ab plane, with a harmonic mean of 10.3."]}, "run_times": {"this_property": ["r²SCAN single point with band energies, 17 runs (10 atoms, 288 k-points): from 11 s (bands at 119 k-points) to 32 s (bands at 1,047 k-points) on 16 vCPUs (AMD EPYC), summing to 6.1 min.", "BoltzTraP2, band interpolation and Boltzmann transport, 4 runs (10 atoms, 5 bands): from 9 s (894 irreducible k-points) to 48 s (2,684 irreducible k-points) on 4 vCPUs (AMD EPYC), summing to 84 s.", "BoltzTraP2, band interpolation and Boltzmann transport (10 atoms, 5 bands, 7,326 irreducible k-points): 1.8 min on 32 vCPUs (AMD EPYC).", "Together these used 2.7 vCPU-hours."]}}